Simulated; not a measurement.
{"formula": "GaAs", "space_group": "F-43m", "property": "point defect", "of": {"defect": "Gd on Ga's site"}, "method": {"name": "HSE06 supercell at one k-point, with the atoms relaxed from where r²SCAN left them after a search in PBEsol, and corrected for its size, with the 4f electrons of Gd held in the core, as many as Gd³⁺ has", "program": "VASP 6.6.1, with our DFT code for the band gap and the permittivities, and pydefect 0.10.1 for the correction", "known_error": "This sort of defect wasn't checked systematically, but donors' levels deeper than 0.1 eV were 0.3 eV from measured ones on average, and anion vacancies' 0.5 eV; any level at which the 4f shell of Gd gains or loses an electron is missing, and so is any charge that needs one; those tests had no relaxation in the hybrid. This method failed a later check on impurities of many sorts, though it would have passed without the cases in Ge. It missed 11 of 52 measured levels, and we allowed at most a fifth. With each missed one put at a band edge, it was off by 17% of the gap on average, and a guess of mid-gap by 24%. That leaves out 54 more, which it hadn't settled or hadn't been run for. Of the 33 in hosts other than Ge it missed 2, and was off by 9%, against that guess's 24%."}, "notes": ["An electron that might trap itself beside it wasn't sought. This Gd has no valence electron left to give once the defect's charge is 0, so at +2 the further holes are on the host's atoms. Only the nearest neighbours are listed, so longer bonds may be left out."], "caution": "Some of these results are doubtful; see the notes after them.", "structure": {"cell": {"a": 5.666}, "sites": [["Ga", "4a", 0, 0, 0], ["As", "4c", 0.25, 0.25, 0.25]], "relaxed_in": "r²SCAN", "starting_structure": "a measured one from the Crystallography Open Database"}, "values": {}, "ground_state": {"method": "r²SCAN", "program": "our DFT code", "energy_above_hull_meV_per_atom": 0, "magnetic_order": "none"}, "notes_on_the_results": {"notes": ["Charges from +2 to −2 were calculated, in a supercell of 54 atoms whose images lie 12.0 Å apart. There, at one mean-value k-point, away from Γ, VASP relaxed 16 defect structures with PBEsol, and then, with r²SCAN, the best at each charge that the defect held. A relaxation stops, often at its first step in the second functional, once it is predicted to gain under 4 meV more in the first or 8 meV in the second, and that gain is counted. One that runs out of steps may have up to 50 meV left. The size correction (after Kumagai and Oba) uses a static permittivity of 13.6.", "The defect's levels aren't settled, since the search for a trapped hole found only one that has at most a quarter of its orbital on any one atom, and whose depth this method can't give. What follows is what came out all the same, and none of it is settled.", "VASP then relaxed the perfect cell and five of the defect's structures in HSE06, on the same lattice. The perfect cell's atoms hardly moved. The valence-band top is the perfect cell's highest level, moved by r²SCAN's step from its k-point to the true top, and the gap of 1.4 eV is HSE06's by our DFT code.", "As the Fermi level rises through the gap, the defect's charge goes from +2 to +1, then 0. (+2/+1) lies 0.02 eV above the valence-band top and 1.33 eV below the conduction-band bottom. (+1/0) lies 0.04 eV above the valence-band top and 1.32 eV below the conduction-band bottom.", "Counting from the valence-band top, the study from r²SCAN's energies, in the same gap, has no level in the gap.", "At a charge of 0, it has 4 As at 2.67 to 2.72 Å, where Ga had 4 As at 2.45 Å, and lies 0.3 Å off the site. At a charge of +1, with one unpaired electron and 71% of the atoms' spin on three As and one Gd, it has 4 As at 2.71 to 2.80 Å, where Ga had 4 As at 2.45 Å, and lies 0.7 Å off the site. At a charge of +2, it has 4 As at 2.76 to 2.88 Å, where Ga had 4 As at 2.45 Å, and lies 1.1 Å off the site, and 2 As atoms have moved 0.7 Å away from the defect's site.", "The defect's own relaxation in HSE06 gained 0.02 eV at +2, 0.02 eV at +1, 0.01 eV at 0, 0.01 eV at −1 and 0.01 eV at −2. At a charge of +1 a carrier has a wide orbital, which in so small a cell gains up to 0.11 eV too much by exchange with itself, so it may be bound that much less.", "The 4f electrons of Gd are held in the core, so any band edge, level or trapping that they would bring is left out. That near the valence-band top, and at so high a charge, (+2/+1) may not lie in the gap at all, given the error of the correction for the cell's size.", "No functional gave this defect settled charges or levels, so there are none to compare.", "Across a series of dopants on Ga's site in this crystal, r²SCAN, HSE06 and DD-RSH-CAM mostly agree on the trend of the levels that all three give as values. Among 19 dopants, 142 pairs of those levels have the same charges and lie at least 5% of the gap apart in some functional, and all three put 128 of these pairs in the same order. That leaves out any level that one of them doesn't settle, on which they may agree less. On whether a dopant can turn positive, negative, both or neither anywhere in the gap, they agree for 26 of the 29 whose stable charges all three give.", "The remaining notes are on the crystal's structure and ground state.", "At its size, the gap in r²SCAN is typically 20 to 40% too narrow, by our tests, and can be under half the real one."]}, "run_times": {"this_property": ["Our DFT code, r²SCAN single point (2 atoms, 6×6×6 k-mesh): 3 s on 4 vCPUs (AMD EPYC).", "Our DFT code, HSE06 single point with band energies (2 atoms, 7×7×7 k-mesh, bands at 1 k-point): 8 s on 16 vCPUs (AMD EPYC).", "Our DFT code, r²SCAN single point with band energies (2 atoms, 7×7×7 k-mesh, bands at 4 k-points): 4 s on 4 vCPUs (AMD EPYC).", "Our DFT code, r²SCAN DFPT Γ-point phonons, permittivity and Born charges with their ground state (2 atoms, 8×8×8 k-mesh, further k-points of its own for the field's response): 16 s on 4 vCPUs (Intel Xeon).", "pydefect, finite-size charge corrections, 26 runs: 2 to 3 s each on 4 vCPUs, summing to 57 s.", "Its runs, timed or not, include those on the perfect crystal, and the semilocal search for the defect's structures."]}}